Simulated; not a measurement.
{"formula": "YAgS2", "space_group": "Pnma", "property": "relaxed structure and formation energy", "method": {"name": "r²SCAN", "program": "dft", "known_error": "On compounds other than oxides and halides in our tests, it missed measured formation enthalpies by 0.06 eV per atom and volumes by 1.6% on average. Its competing phases and elements may have used any of our builds. Put on one zero, their energies agreed within 0.13 meV per atom in nine of ten, but about one magnetic run in fifty ended in another state."}, "notes": ["A learned potential took the relaxation's first steps, and DFT finished it. No distortion of lower symmetry was looked for, except any that an order of spins or orbitals brings, so the crystal may be unstable against one.", "The hull is built from a list of measured and predicted phases of these elements, in the same method. Most of those were relaxed by a learned potential and then loosely by DFT, which in a few left the potential's cell as it was.", "In our tests the cohesive energies of 22 transition metals missed by 0.4 eV per atom on average, and a compound carries its elements' errors in proportion.", "A label such as S1 counts that element's sites, in the structure's order.", "The formation energy is relative to fcc Ag, hcp Y (ferromagnetic in r²SCAN, unlike the real metal; the moments lower that metal by about 40 meV per Y atom) and orthorhombic S₈.", "r²SCAN puts Cu's and Ag's filled d levels too high, so such a compound's gap is typically 0.6 to 1.1 eV too narrow, and can close."], "values": {"formation_energy_eV_per_atom": -1.522, "energy_above_hull_meV_per_atom": 44, "cohesive_energy_eV_per_atom": 4.75, "band_gap_eV": 1.29, "gap_is_direct": false, "least_direct_gap_eV": 1.32, "density_g_per_cm3": 5.25, "volume_Å3_per_atom": 20.62, "magnetic_order": "none", "dimensions_of_bonding": 3, "is_polar": false, "nearest_neighbours_Å": {"Ag–S": 2.51, "Y–S": 2.76}, "neighbours": {"Ag": "5 S (3 at 2.51 to 2.57 and 2 at 3.01 to 3.13 Å), 2 Ag at 2.93 Å and 1 Y at 3.44 Å", "Y": "7 S at 2.76 to 2.90 Å and 1 Ag at 3.44 Å", "S1": "3 Ag (2 at 2.57 and 1 at 3.01 Å) and 3 Y (2 at 2.76 and 1 at 2.85 Å)", "S2": "2 Ag at 2.51 and 3.13 Å and 4 Y (2 at 2.83 and 2 at 2.90 Å)"}, "shortest_distances_of_other_pairs_Å": {"Y–Y": 3.76}, "lowest_mixture_of_other_formulas": [{"formula": "Y2S3", "space_group": "Ia-3", "share_of_atoms": 0.625, "formation_energy_eV_per_atom": -2.408, "structure_is_by_analogy": true}, {"formula": "Ag2S", "space_group": "Cmcm", "share_of_atoms": 0.375, "formation_energy_eV_per_atom": -0.125, "structure_is_from": "the Materials Project"}], "energy_above_that_mixture_meV_per_atom": 30}, "structure": {"cell": {"a": 7.06, "b": 3.761, "c": 12.424}, "sites": [["Ag", "4c", 0.0919, 0.25, 0.0738], ["Y", "4c", 0.3748, 0.25, 0.8487], ["S", "4c", 0.1898, 0.25, 0.5075], ["S", "4c", 0.3934, 0.25, 0.2584]], "relaxed_in": "r²SCAN", "before_relaxation": {"source": "a calculated one from the Alexandria database", "space_group": "Pnma", "cell": {"a": 7.087, "b": 3.775, "c": 12.444}, "sites": [["Ag", "4c", 0.0952, 0.25, 0.0739], ["Y", "4c", 0.3716, 0.25, 0.8478], ["S", "4c", 0.1859, 0.25, 0.5076], ["S", "4c", 0.3951, 0.25, 0.2588]]}}, "notes_on_the_results": {"notes": ["Through its 5 S, Ag shares edges with 2 Ag and 7 Y, and corners with 4 Ag (Ag–S–Ag 94 to 171°) and 3 Y. Through its 7 S, Y shares faces with 2 Y, edges with 7 Ag and 4 Y, and corners with 3 Ag and 4 Y.", "The crystal lies 44 meV per atom above another structure of this formula, one built by analogy with a form of YCuS₂, in space group Pnma too but with its atoms arranged differently. That structure has a formation energy of −1.566 eV per atom and 22.8 Å³ per atom, and is listed with 16 atoms in its primitive cell. On its own mesh of k-points, that structure's gap is 2.6 eV in r²SCAN.", "The Y₂S₃ in the mixture lies 9 meV per atom below a measured form, which is in space group P2_1/m (COD 4030479).", "No moments survive from a start with parallel spins.", "The band gap is indirect, from a point near k = (0.22, 0.22, 0) to Γ. The least direct gap lies at Γ. Here k is in the reciprocal axes of the conventional cell."]}, "run_times": {"relaxation_and_ground_state": ["The learned potential PET-MAD, first guess at the structure, which DFT may not use (16 atoms): 10 s on 4 vCPUs (AMD EPYC).", "r²SCAN single point, 2 runs (16 atoms): 9 s (30 k-points, spin-polarised) and 18 s (112 k-points) on 4 vCPUs (AMD EPYC).", "r²SCAN relaxation (16 atoms, 30 k-points, 6 steps): 14 s on 4 vCPUs (AMD EPYC).", "r²SCAN single point with band energies (16 atoms, 30 k-points, bands at 72 k-points): 10 s on 16 vCPUs (AMD EPYC).", "r²SCAN single point with band energies, 2 runs (16 atoms, 30 k-points): 11 s (bands at 10 k-points) and 15 s (bands at 14 k-points) on 4 vCPUs (AMD EPYC).", "Together these used 7.8 vCPU-minutes."]}}